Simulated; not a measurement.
{"title": "A matched pair for the selective deposition of Ru: Ru(tmm)(CO)₃, with SiMe₃(NMe₂) as the inhibitor, on TiN(100) and on SiO₂", "precursor": "Ru(tmm)(CO)₃ [tricarbonyl(trimethylenemethane)ruthenium]", "inhibitor": "SiMe₃(NMe₂) [(dimethylamino)trimethylsilane]", "co-reactant": "H₂ [hydrogen]", "series": ["Selective deposition: Ru(tmm)(CO)₃ [tricarbonyl(trimethylenemethane)ruthenium], after SiMe₃(NMe₂) [(dimethylamino)trimethylsilane], on two surfaces. The first is each member in turn, and the second is amorphous SiO₂ with 4.1 OH per nm²", "Selective deposition: each precursor, after SiMe₃(NMe₂) [(dimethylamino)trimethylsilane], on two surfaces. The first is bare TiN(100), and the second is amorphous SiO₂ with 4.1 OH per nm²", "Selective deposition: Ru(tmm)(CO)₃ [tricarbonyl(trimethylenemethane)ruthenium], after each inhibitor, on two surfaces. The first is bare TiN(100), and the second is amorphous SiO₂ with 4.1 OH per nm²"], "method": "Plane-wave PAW DFT, on periodic slabs. Learned potentials quenched any glass and proposed the poses and paths, and r²SCAN+rVV10 refined the lowest, so it gives the structures, bond lengths and charges. The other functionals' energies are single points on those structures, with hybrids only where the slab has a gap. A lower pose or path may exist, and only a few sorts of first reaction were searched. On a layer those were up to three sorts at what is left of the surface, and one attack on the inhibitor.", "known_errors": "Such calculations failed our test of whether they predict a measured selectivity. A kinetic rule, which we fixed beforehand, turned their energies into a call of growth on one surface, on the other, or with no selectivity. It was right for 22 of 50 published cases (44%), where always saying “no selectivity” is right for 25. Of the 25 selective cases it got 6 and had 3 backwards, and it called 9 of the other 25 selective. Where all the functionals agreed it was right for 19 of 38. On 24 further cases it got 11, as does that same guess. This tests the slabs, the energies and that rule together, and says nothing of any one energy's accuracy. The simpler comparisons of rates that are given here weren't tested themselves, and neither they nor the methods' agreement should be read as a forecast of whether or where a film grows. Each surface is one small, ideal patch, which is taken to stay as it is. A rate is that of the most reactive site that was found, however scarce, so a face with few such sites can seem as reactive as one with many. Steps, grain boundaries, dirt, later reactions, the precursor's decomposition in the gas and the growth of nuclei are left out, so a ratio of first steps' rates isn't a film's selectivity. This method's transition states missed our check against measurements: r²SCAN+rVV10 put 18 of 19, mostly of small molecules on silicon and metals, lower against the gas than experiments do, and was off by 0.38 eV on average (76% of their mean size, or 3.7 decades in a rate at 250 °C), and rev-vdW-DF2 by 0.30 eV (59%). A second check judged r²SCAN+rVV10's mean errors by pass marks that we fixed beforehand. Its measurements are mostly of small molecules, and its desorptions mostly of weakly bound ones, near 200 K. The 55 free-energy barriers to desorption from metals were 22% off, mostly too high, which passes, but is no better than guessing one value for all (rev-vdW-DF2 was 30% off, mostly too low, and misses). Without Au and Ag r²SCAN+rVV10's error is 32%, which would miss. The 31 on bare oxides and graphite were 18% off, which passes (rev-vdW-DF2 was 29% off, and misses). The 20 prefactors of desorption were 1.5 decades off, mostly too high, which only just passes, but is no better than guessing one value for all. The 16 free-energy barriers to a first reaction on metals were 26% off, mostly too low, which misses (rev-vdW-DF2 was 26% off, mostly too low, and misses). The 14 free-energy barriers to a layer's decomposition on metals were 51% off, mostly too high, which misses, and is no better than guessing one value for all (rev-vdW-DF2 was 50% off, and misses). The worst was four times too high, in a perfect layer that left its fragments no free site, and 3 more layers gave no value. The 10 chances that a precursor reacts at a collision were 4.2 decades off, too high in 8, which misses, and is no better than guessing one value for all (rev-vdW-DF2 was 4.0 decades off, too high in 8, and misses). About half of those references are our estimates from the dose that saturates a face, whereas the calculation is for its best site. The 12 chances that H₂ or CH₄ reacts at a collision with a metal were 1.6 decades off, too high in 12, which passes (rev-vdW-DF2 was 1.0 decades off, too high in 10, and passes). The 43 full layers' densities were 27% off, which misses. On metals the outcome was right for 42 of 43 molecules that react on heating, and 18 of 27 that leave whole, which misses. Another 5 of its slowest cases hadn't ended. No rate was checked for a precursor of Mo, Ru or Hf, on a native oxide, or for any precursor on a layer. The SiO₂ slab isn't in its lowest form. The values here count from the slab as it was prepared, unless they say otherwise.", "definitions": "Energies are electronic ones, in eV, with no zero-point term. A binding energy, a top and a reaction energy count from the surface and the molecule apart, and are negative where they lie lower. A reaction's top is its highest saddle, or what stands in for one, and its products may lie higher still. Its barrier is that top above the whole molecule's bound state, as it's given. No barrier was searched between that state and the gas or a path's start, so the desorption barrier is taken as the binding's size. A reaction's values are those of the site where its path was followed, and its product may lie lower at another. A table of the fastest reaction's rates takes each method's own fastest at each temperature. But on a layer each reaction's way in from the gas was followed too, and gives the top where it's the harder step. A layer's loss counts from the intact layer, with any co-reactant apart. It's that of one of the better-held molecules, so a weaker one may go sooner, and the last ones later. A method that has no value for it is given r²SCAN+rVV10's in the fates. Those and the uptakes are a freshly dosed layer's, before any co-reactant. A star marks what is bound to the surface, and ·H a molecule or ligand that has taken up a hydrogen.", "rates": {"about": "Rates are by transition-state theory, from each named method's energies on r²SCAN+rVV10's structures, with a value for each temperature. The spread is the range of the methods' logarithms. rev-vdW-DF2 and optB88-vdW are close kin, so their agreement shows little. Gases are ideal, with their translation, rigid rotation, symmetry number and spin. Calculated vibrations are r²SCAN+rVV10's harmonic ones, of the whole molecule and of the surface's light atoms that it engages. A small imaginary one counts as real, and any under 50 cm⁻¹ is raised to that. Estimated vibrations come from a rule of ours, which turns a gas's rigid motions into soft vibrations and is fitted to calculated ones, so their prefactors are only typical ones. On 919 calculated states, most of them outside that fit, it misses the free energy's thermal part by 12% on average (about 13-fold in a rate at 280 °C), and by far more with bulky ligands, so it's shifted to match a like calculated state where there is one. For a bulky precursor that is bonded or reacting on an insulator's layer, that shift instead comes from fits of ours to how tightly its structure is held, made on about 4,000 calculated states. With each face left out in turn, they miss those states' thermal part by 5% on average (about threefold in a rate at 250 °C). They're less sure in the most crowded states, and at a top that is no saddle. Every site is taken to cover 0.2 nm², to match the calculated one, to ignore its neighbours and to trap each molecule that strikes it while it's empty. Desorption follows from that by detailed balance. “At once” marks a constant over kT/h, about 10¹³ s⁻¹, where this theory fails and no spread is given. A reaction's rate is how fast an unreacted site is converted for good, if that were its only reaction. A product can fall back until its by-product leaves, or until a further step uses it up, which is assumed to take a second. Only the time that a site spends unreacted is counted, so a rate can exceed that step's. A layer's group that leaves as a molecule counts as lost only once it's in the gas. An H atom that splits off an arriving molecule on a metal is assumed not to return. The rate includes the wait for a molecule, so it can't exceed the collisions, and methods that all reach that limit may still differ on the barrier. Tunnelling, other conformers and a weakly bound molecule's free gliding are left out, so the spread isn't the whole error. These are single steps on an ideal face, and not rates of growth.", "celsius": [150, 250, 350], "pressures_Pa": {"precursor": 10, "inhibitor": 100, "co-reactant": 100}}, "surfaces": {"TiN(100)": {"is": "bare TiN(100)", "work_function_eV": {"r²SCAN+rVV10": 2.79}}, "SiO₂": {"is": "amorphous SiO₂ with 4.1 OH per nm²", "note": "This is one patch of 1.5 nm² of one glass, whose sites differ from each other and from other patches'. It has strained small rings, and hollows about 5 Å deep.", "its_form_here": "These are the values of another form of the surface, 0.02 eV below the prepared one in r²SCAN+rVV10, to which it relaxed once a molecule was taken off.", "slab's_band_edges_from_the_vacuum_eV": {"r²SCAN+rVV10": {"highest_filled": -7.92, "lowest_empty": -1.73}, "HSE06-D3(BJ)": {"highest_filled": -8.86, "lowest_empty": -1.55}}}}, "precursor_on_the_clean_surfaces": {"TiN(100)": {"whole_molecule": {"held_by": "2 bonds between its C and the face's Ti and 3 bonds between its O and the face's Ti", "shortest_distances_Å": {"its C to the face's Ti": 2.13, "its O to the face's Ti": 2.13}, "its_most_stretched_bond": "C–O, by 8%", "bader_charge_of_the_bound_molecule_e": -1.15, "binding_energy_eV": {"r²SCAN+rVV10": -1.53, "rev-vdW-DF2": -1.04, "optB88-vdW": -1.26, "spread": "0.49 eV (32%)"}, "vibrations": "calculated", "desorption": {"log10_prefactor_per_second_at_250_C": 19.3, "log10_rate_constant_per_second": {"r²SCAN+rVV10": [1.7, 5.1, 7.4], "rev-vdW-DF2": [7.6, 9.9, 11.4], "optB88-vdW": [5.0, 7.8, 9.6], "spread": [5.9, 4.8, 4.0]}}}, "fastest_reaction_by_r²SCAN+rVV10_at_250_C": {"equation": "Ru(tmm)(CO)₃ → Ru(tmm)(CO)₂* + CO*", "doubts": ["Some of these results are doubtful; see the notes after them."], "sort": "scission of its Ru–CO bond", "lengths_at_its_top_Å": {"Ru–C, parting": 2.74}, "bader_charge_of_the_gas's_atoms_at_its_end_e": -1.15, "reaction_energy_eV": {"r²SCAN+rVV10": -1.75, "rev-vdW-DF2": -1.32, "optB88-vdW": -1.57, "spread": "0.43 eV (25%)"}, "vibrations": "calculated", "log10_prefactor_per_second_at_250_C": 13.1, "notes_on_the_results": {"doubts": ["By r²SCAN+rVV10 at 250 °C its product mostly falls back, so its rate rests on the assumed further step, and would be higher if that is quicker, as when its parts move apart on the metal or one of them desorbs.", "Its reaction energy is that of a lower form of the product, to which no way was calculated."]}}, "other_reactions": [{"equation": "Ru(tmm)(CO)₃ → RuC₇H₆O₃*, with new covalent bonds", "r²SCAN+rVV10": {"reaction_energy_eV": -1.32}, "notes_on_the_results": {"doubts": ["At 250 °C its product mostly falls back."]}}, {"equation": "Ru(tmm)(CO)₃ → C₇H₅O₃Ru* + H*, by C–H scission, with the H going to the face's N", "r²SCAN+rVV10": {"reaction_energy_eV": 0.11}, "notes_on_the_results": {"doubts": ["At 250 °C its product mostly falls back."]}}]}, "SiO₂": {"cell": "1.45 nm², 101 atoms before the gas, 1×1 k-points and 540 eV", "whole_molecule": {"held_by": "1 hydrogen bond between its O and the face's H", "shortest_distances_Å": {"its O to the face's H": 2.04}, "bader_charge_of_the_bound_molecule_e": 0.04, "binding_energy_eV": {"r²SCAN+rVV10": -0.86, "rev-vdW-DF2": -0.73, "optB88-vdW": -1.06, "HSE06-D3(BJ)": -0.93, "ωB97M-V": -0.89, "spread": "0.33 eV (38%)"}, "vibrations": "calculated", "desorption": {"log10_prefactor_per_second_at_250_C": 17.6, "log10_rate_constant_per_second": {"r²SCAN+rVV10": [8.8, 10.5, 11.6], "rev-vdW-DF2": [10.3, 11.7, 12.7], "optB88-vdW": [6.3, 8.5, 9.9], "HSE06-D3(BJ)": [7.9, 9.8, 11.0], "ωB97M-V": [8.4, 10.2, 11.4], "spread": [4.0, 3.2, 2.8]}}}, "fastest_reaction_by_r²SCAN+rVV10_at_250_C": {"equation": "O–H* + Ru(tmm)(CO)₃ → O–Ru(CO)₃(tmm·H)*", "doubts": ["Some of these results are doubtful; see the notes after them."], "sort": "addition of the face's O–H to its tmm ligand and its Ru", "lengths_at_its_top_Å": {"O–H, parting": 1.51, "H–C, forming": 1.3, "Ru–O, forming": 3.41}, "bader_charge_of_the_gas's_atoms_at_its_end_e": 0.73, "reaction_energy_eV": {"r²SCAN+rVV10": -1.23, "rev-vdW-DF2": -1.05, "optB88-vdW": -1.39, "HSE06-D3(BJ)": -1.19, "ωB97M-V": -1.33, "spread": "0.34 eV (28%)"}, "vibrations": "calculated", "log10_prefactor_per_second_at_250_C": 12.0, "notes_on_the_results": {"doubts": ["By r²SCAN+rVV10 at 250 °C its product mostly falls back, so its rate rests on the assumed further step, and would be higher if that is quicker.", "Its reaction energy is that of a lower form of the product, to which no way was calculated."]}}, "other_reactions": [{"equation": "Ru(tmm)(CO)₃ → Ru(tmm)(CO)₂* + CO", "doubts": ["Some of these results are doubtful; see the notes after them."], "r²SCAN+rVV10": {"reaction_energy_with_the_by_product_in_the_gas_eV": 0.93}, "notes_on_the_results": {"doubts": ["Its saddle is very loose, or another motion's."]}}]}}, "inhibitor_on_the_clean_surfaces": {"TiN(100)": {"whole_molecule": {"held_by": "1 bond between its N and the face's Ti", "shortest_distances_Å": {"its N to the face's Ti": 2.53}, "its_most_stretched_bond": "Si–N, by 3%", "bader_charge_of_the_bound_molecule_e": -0.07, "binding_energy_eV": {"r²SCAN+rVV10": -1.21, "rev-vdW-DF2": -0.98, "optB88-vdW": -1.16, "spread": "0.23 eV (19%)"}, "vibrations": "calculated", "desorption": {"log10_prefactor_per_second_at_250_C": 19.3, "log10_rate_constant_per_second": {"r²SCAN+rVV10": [6.1, 8.7, 10.4], "rev-vdW-DF2": [8.9, 10.9, 12.2], "optB88-vdW": [6.8, 9.2, 10.8], "spread": [2.8, 2.2, 1.8]}}}, "fastest_reaction_by_r²SCAN+rVV10_at_250_C": {"equation": "SiMe₃(NMe₂) → C₅H₁₄NSi* + H*, by C–H scission, on the face's metal atoms", "doubts": ["Some of these results are doubtful; see the notes after them."], "sort": "scission of one of its C–H bonds on the face's metal atoms", "lengths_at_its_top_Å": {"C–H, parting": 1.67}, "bader_charge_of_the_gas's_atoms_at_its_end_e": -1.1, "vibrations": "calculated", "log10_prefactor_per_second_at_250_C": 12.3, "notes_on_the_results": {"doubts": ["By r²SCAN+rVV10 at 250 °C its H could return within a second, so its rate holds only if that H is carried off."]}}, "other_reactions": [{"equation": "SiMe₃(NMe₂) → C₅H₁₄NSi* + H*, by C–H scission, with the H going to the face's N", "notes_on_the_results": {"doubts": ["At 250 °C its product mostly falls back."]}}, {"equation": "SiMe₃(NMe₂) → SiMe₃* + NMe₂*", "notes_on_the_results": {"doubts": ["At 250 °C its product mostly falls back."]}}]}, "SiO₂": {"cell": "1.45 nm², 101 atoms before the gas, 1×1 k-points and 540 eV", "whole_molecule": {"held_by": "1 hydrogen bond between its N and the face's H", "shortest_distances_Å": {"its N to the face's H": 1.61}, "its_most_stretched_bond": "Si–N, by 3%", "bader_charge_of_the_bound_molecule_e": 0.12, "binding_energy_eV": {"r²SCAN+rVV10": -1.08, "rev-vdW-DF2": -1.06, "optB88-vdW": -1.3, "HSE06-D3(BJ)": -1.18, "ωB97M-V": -1.06, "spread": "0.24 eV (22%)"}, "vibrations": "calculated", "desorption": {"log10_prefactor_per_second_at_250_C": 18.4, "log10_rate_constant_per_second": {"r²SCAN+rVV10": [6.5, 8.8, 10.3], "rev-vdW-DF2": [6.8, 9.0, 10.5], "optB88-vdW": [4.0, 6.7, 8.6], "HSE06-D3(BJ)": [5.4, 7.9, 9.6], "ωB97M-V": [6.9, 9.1, 10.6], "spread": [2.9, 2.4, 2.0]}}}, "fastest_reaction_by_r²SCAN+rVV10_at_250_C": {"equation": "O–H* + SiMe₃(NMe₂) → O–SiMe₃* + HNMe₂", "doubts": ["Some of these results are doubtful; see the notes after them."], "sort": "exchange of its NMe₂ with the face's O–H", "lengths_at_its_top_Å": {"O–H, parting": 2.16, "H–N, forming": 1.02, "Si–O, forming": 1.93}, "reaction_energy_with_the_by_product_in_the_gas_eV": {"r²SCAN+rVV10": -0.99, "rev-vdW-DF2": -0.92, "optB88-vdW": -1.02, "HSE06-D3(BJ)": -1.01, "ωB97M-V": -1.0, "spread": "0.10 eV (10%)"}, "desorption_barrier_of_the_by_product_eV": {"r²SCAN+rVV10": 0.51, "rev-vdW-DF2": 0.47, "optB88-vdW": 0.66, "HSE06-D3(BJ)": 0.54, "ωB97M-V": 0.54, "spread": "0.19 eV (37%)"}, "vibrations": "calculated", "log10_prefactor_per_second_at_250_C": 12.1, "notes_on_the_results": {"doubts": ["An approximate top stands in for its transition state, so its rate is rough.", "Its top is a saddle that a separate search of ours found, and wasn't converged again here."]}}}}, "inhibitor_layers": {"TiN(100)": {"form": "a layer of SiC₅H₁₄N from SiMe₃(NMe₂), held by C–Ti and N–Ti bonds (SiMe₃(NMe₂) → SiC₅H₁₄N* + ½ H₂)", "doubts": ["Some of these results are doubtful; see the notes after them."], "molecules_in_the_cell": 4, "molecules_per_nm2": 2.2, "height_Å": 5.5, "bonds_to_the_face": {"C–Ti": {"for_each_molecule": 1.0, "mean_Å": 2.22}, "N–Ti": {"for_each_molecule": 1.0, "mean_Å": 2.41}}, "share_of_the_face_hidden_from_above": 0.92, "widest_opening_from_above_Å": 1.5, "widest_opening_with_one_missing_Å": 5.3, "energy_of_adding_the_first_eV": {"r²SCAN+rVV10": -0.99, "rev-vdW-DF2": -0.67, "optB88-vdW": -0.88, "spread": "0.32 eV (32%)"}, "notes_on_the_results": {"doubts": ["By r²SCAN+rVV10 this form wouldn't be taken up in 100 s at 100 Pa and then stay for a second, between 100 and 300 °C, so the layer may not form.", "The program warned of the cell with 1 molecule (density in vacuum).", "The program warned of the cell with 2 molecules (density in vacuum).", "The program warned of the cell with 3 molecules (density in vacuum).", "The program warned of the cell with 4 molecules (density in vacuum).", "The program warned of the cell with 5 molecules (density in vacuum).", "The program warned of the layer with a hole (density in vacuum)."]}}, "SiO₂": {"form": "a layer of SiC₃H₉ from SiMe₃(NMe₂), held by Si–O bonds, in place of some of the face's H (SiMe₃(NMe₂) + H* → SiC₃H₉* + C₂H₇N)", "molecules_in_the_cell": 4, "molecules_per_nm2": 2.8, "height_Å": 3.1, "bonds_to_the_face": {"Si–O": {"for_each_molecule": 1.0, "mean_Å": 1.67}}, "share_of_the_face_hidden_from_above": 0.79, "widest_opening_from_above_Å": 3.2, "widest_opening_with_one_missing_Å": 5.1, "face's_protons_left_in_the_cell": {"O–H": 2}, "energy_of_adding_the_first_eV": {"r²SCAN+rVV10": -1.06, "rev-vdW-DF2": -0.97, "optB88-vdW": -1.11, "HSE06-D3(BJ)": -1.12, "ωB97M-V": -1.06, "spread": "0.15 eV (14%)"}, "loss_by_heat": {"equation": "C₃H₉OSi* + H* → C₃H₁₀OSi", "doubts": ["Some of these results are doubtful; see the notes after them."], "reaction_energy_with_the_by_product_in_the_gas_eV": {"r²SCAN+rVV10": 2.16, "rev-vdW-DF2": 1.95, "optB88-vdW": 2.21, "HSE06-D3(BJ)": 2.31, "ωB97M-V": 2.17, "spread": "0.36 eV (17%)"}, "vibrations": "calculated and estimated", "log10_rate_per_molecule_per_second": {"r²SCAN+rVV10": [-5.6, -1.4, 1.1], "rev-vdW-DF2": [-3.7, -0.4, 1.9], "optB88-vdW": [-6.0, -1.5, 1.2], "HSE06-D3(BJ)": [-7.2, -2.5, 0.2], "ωB97M-V": [-5.7, -1.7, 0.8], "spread": [3.5, 2.1, 1.7]}, "notes_on_the_results": {"doubts": ["Its top has no imaginary vibration among the atoms that were moved, so it's very flat, or needs more of the face to move.", "A path with a saddle 0.28 eV lower was passed over, for its poorer product or its other stages.", "The step C₃H₉OSi* + H* → C₃H₁₀OSi uses up a cell's 2 remaining acidic H, so by itself it can take at most 2 of its 4 molecules, and only thins the layer.", "The layer is crowded, in that its weakest molecule gains 0.4 eV less than a lone one in r²SCAN+rVV10. Any one molecule's loss can relieve that, so a fast loss may only thin the layer."]}}, "loss_by_H₂": {"equation": "C₃H₉Si* + H₂ → C₃H₁₀Si + H*", "doubts": ["Some of these results are doubtful; see the notes after them."], "reaction_energy_with_the_by_product_in_the_gas_eV": {"rev-vdW-DF2": 1.13, "optB88-vdW": 1.4, "HSE06-D3(BJ)": 1.21, "ωB97M-V": 1.29}, "vibrations": "calculated", "log10_rate_per_molecule_per_second": {"rev-vdW-DF2": [-24.9, -19.4, -15.7], "optB88-vdW": [-25.6, -20.0, -16.1], "HSE06-D3(BJ)": [-25.7, -16.2], "ωB97M-V": [-27.4, -21.4]}, "notes_on_the_results": {"doubts": ["The layer is crowded, in that its weakest molecule gains 0.4 eV less than a lone one in r²SCAN+rVV10. Any one molecule's loss can relieve that, so a fast loss may only thin the layer."]}}}}, "precursor_on_a_full_layer": {"TiN(100)": "It wasn't calculated, since this layer isn't shown to stay at any of these temperatures, by any of the methods.", "SiO₂": {"note": "These take the layer as given, though r²SCAN+rVV10 doesn't show it to stay at 350 °C.", "cell": "1.45 nm², with 149 atoms in the slab and its layer, 1×1 k-points and a cutoff of 540 eV", "not_searched": ["No attack on the inhibitor was searched, since none of the usual sorts suits it and this precursor."], "whole_molecule": {"held_by": "no bond or hydrogen bond, going by distances", "shortest_distances_Å": {"its O to the face's Si": 3.42}, "height_of_its_Ru_above_the_undisturbed_layer's_highest_heavy_atom_Å": 1.5, "bader_charge_of_the_bound_molecule_e": -0.02, "binding_energy_eV": {"r²SCAN+rVV10": -0.53, "rev-vdW-DF2": -0.45, "optB88-vdW": -0.72, "HSE06-D3(BJ)": -0.57, "ωB97M-V": -0.59, "spread": "0.27 eV (51%)"}, "vibrations": "estimated", "desorption": {"log10_rate_constant_per_second": {"r²SCAN+rVV10": [12.6, "at once", "at once"], "rev-vdW-DF2": ["at once", "at once", "at once"], "optB88-vdW": [10.3, 11.7, 12.6], "HSE06-D3(BJ)": [12.1, "at once", "at once"], "ωB97M-V": [11.8, 12.9, "at once"]}}}, "other_reactions": [{"equation": "O–H* + Ru(tmm)(CO)₃ → O–Ru(CO)₃(tmm·H)*", "doubts": ["Some of these results are doubtful; see the notes after them."], "r²SCAN+rVV10": {"reaction_energy_eV": 1.49}, "notes_on_the_results": {"doubts": ["At 250 °C its product mostly falls back.", "Its saddle wasn't followed down to the reactants and the products."]}}]}}, "precursor_on_a_layer_with_one_molecule_missing": {"TiN(100)": "It wasn't calculated, since this layer isn't shown to stay at any of these temperatures, by any of the methods.", "SiO₂": {"note": "These take the layer as given, though r²SCAN+rVV10 doesn't show it to stay at 350 °C.", "cell": "1.45 nm², with 137 atoms in the slab and its layer, 1×1 k-points and a cutoff of 540 eV", "not_searched": ["No attack on the inhibitor was searched, since none of the usual sorts suits it and this precursor."], "whole_molecule": {"held_by": "no bond or hydrogen bond, going by distances", "shortest_distances_Å": {"its H to the face's Si": 3.04}, "height_of_its_Ru_above_the_undisturbed_layer's_highest_heavy_atom_Å": 0.5, "bader_charge_of_the_bound_molecule_e": -0.01, "binding_energy_eV": {"r²SCAN+rVV10": -0.66, "rev-vdW-DF2": -0.52, "optB88-vdW": -0.85, "HSE06-D3(BJ)": -0.64, "ωB97M-V": -0.72, "spread": "0.33 eV (50%)"}, "vibrations": "estimated", "desorption": {"log10_prefactor_per_second_at_250_C": 17.6, "log10_rate_constant_per_second": {"r²SCAN+rVV10": [11.0, 12.3, "at once"], "rev-vdW-DF2": [12.6, "at once", "at once"], "optB88-vdW": [8.8, 10.5, 11.6], "HSE06-D3(BJ)": [12.4, "at once"], "ωB97M-V": [10.4, 11.8, 12.7]}}}, "fastest_reaction_by_r²SCAN+rVV10_at_250_C": {"equation": "O–H* + Ru(tmm)(CO)₃ → O–Ru(CO)₃(tmm·H)*", "doubts": ["Some of these results are doubtful; see the notes after them."], "sort": "addition of the face's O–H to its tmm ligand and its Ru", "lengths_at_its_top_Å": {"O–H, parting": 1.6, "H–C, forming": 1.22, "Ru–O, forming": 3.1}, "reaction_energy_eV": {"rev-vdW-DF2": 0.03, "optB88-vdW": -0.38, "HSE06-D3(BJ)": -0.05, "ωB97M-V": -0.35}, "vibrations": "estimated", "log10_prefactor_per_second_at_250_C": 12.5, "notes_on_the_results": {"doubts": ["By r²SCAN+rVV10 at 250 °C its product mostly falls back, so its rate rests on the assumed further step, and would be higher if that is quicker."]}}, "other_reactions": [{"equation": "Ru(tmm)(CO)₃ → Ru(tmm)(CO)₂* + CO", "r²SCAN+rVV10": {"reaction_energy_with_the_by_product_in_the_gas_eV": 1.1}}]}}, "comparison": {"about": "These are calculated steps on ideal slabs, and no forecast of whether or where a film grows, even where the methods agree. A rule that we built on such steps called 22 of 50 published cases of selective deposition rightly (44%), where always saying “no selectivity” gets 25. What follows comes from the same states as the rates above. The precursor's uptake is how often an empty site gains it for at least a second. Where the bound molecule stays that long, every collision is assumed to count, less any that a calculated saddle before that state turns back. Otherwise it's the collisions times the chance of its likeliest reaction that leaves its central atom there. It has a range where a product can fall back or carry that atom off, or where the whole molecule, if it ignored its neighbours, would fill most sites but leaves within a second, as the further step that uses that state up takes a second or no time. Where r²SCAN+rVV10 has a by-product leave within that second, its calculated exit is the further step, and gives no range. By our own criterion the inhibitor stays where a lone molecule takes the layer's form within 100 s at 100 Pa, and then can't return to the gas within a second. A form that loses an H to a metal, or an acidic one to a bare metallic nitride's N or a metal's adsorbed O (whose hop to the metal is assumed), stays instead unless it's over 0.2 eV uphill in free energy, with that H adsorbed or gone as H₂ at 0.1 Pa, and always where we lack the H's energy. The layer is then taken to be complete, unless heat removes one of its molecules, or takes one over the top of a scission on a metal (other than a β hydrogen's), within a second, which may only thin it, and the precursor then has no rate. Nor has it where a form that wouldn't last crosses such a top, or loses one of two fragments other than H, sooner than it returns to the gas. Otherwise, where no form stays the surface is taken to be clean, though a few molecules may still break there, and where only another form does, whose layer wasn't calculated, the precursor has no rate. A layer is full by our own cut-off on what a further molecule gains, and a missing molecule's site is as it was before the inhibitor came. Further bonds, cross-links and reactions of a molecule's leftover ligands are left out, and only a few sorts of loss were searched. A form that has given off a by-product is assumed not to return, though on a hydroxylated oxide it might, by taking a neighbouring OH's proton.", "the_inhibitor's_fate": {"TiN(100)": {"r²SCAN+rVV10": ["reacts too slowly to stay", "reacts too slowly to stay", "reacts too slowly to stay"], "rev-vdW-DF2": ["reacts too slowly to stay", "reacts too slowly to stay", "reacts too slowly to stay"], "optB88-vdW": ["reacts too slowly to stay", "reacts too slowly to stay", "reacts too slowly to stay"]}, "SiO₂": {"r²SCAN+rVV10": ["stays", "stays", "is thinned by heat"], "rev-vdW-DF2": ["stays", "stays", "is thinned by heat"], "optB88-vdW": ["stays", "stays", "is thinned by heat"], "HSE06-D3(BJ)": ["stays", "stays", "is thinned by heat"], "ωB97M-V": ["stays", "stays", "is thinned by heat"]}}, "log10_of_the_precursor's_uptake_on_TiN(100)_over_that_on_SiO₂": {"without the inhibitor": {"r²SCAN+rVV10": [7.6, "6.8 to 8.0", "3.2 to 9.5"], "rev-vdW-DF2": ["5.3 to 7.1", "2.6 to 7.3", "0.3 to 8.0"], "optB88-vdW": [4.2, "1.8 to 5.7", "-0.4 to 6.8"], "spread": [3.4, 5.0, 3.6]}}, "at_250_C": {"the inhibitor": "By r²SCAN+rVV10, on TiN(100) the inhibitor reacts too slowly to stay, and on SiO₂ it stays. On TiN(100) the inhibitor would react in about 10^4.5 s, so a longer dose or a slightly lower barrier would leave some of it. On SiO₂ the inhibitor's own barrier is rough, as its top is no saddle. On SiO₂ heat removes a better-held molecule of the layer in very roughly 10^1 s (C₃H₉OSi* + H* → C₃H₁₀OSi, +2.2 eV), but that uses up the acidic H, and so only thins it. What that leaves can differ from the calculated gap. On SiO₂ one more molecule would still lower the free energy, by about 0.5 eV. On SiO₂ our full layer is denser than most measured trimethylsilyl layers on silica, so a real one may block far less.", "without the inhibitor": "By r²SCAN+rVV10, on TiN(100) the precursor is taken up by reacting (Ru(tmm)(CO)₃ → Ru(tmm)(CO)₂* + CO*), at about 10^3 s⁻¹, or at about 10^4 s⁻¹ if the product of another path (Ru(tmm)(CO)₃ → RuC₇H₆O₃*, with new covalent bonds), which can fall back, is used up at once. On SiO₂ the precursor is taken up by reacting (O–H* + Ru(tmm)(CO)₃ → O–Ru(CO)₃(tmm·H)*), at about 10^-4 s⁻¹. Its calculated uptake is at least tenfold faster on TiN(100) by all 3 methods."}}}